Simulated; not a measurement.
{"step": "cyclo[CH(SiCl)CHCHCHCH]* → cyclo[CH(Si)CHCHCHCH]* + Cl*", "face": "TiSi(210)", "about": "Part of a network of reactions for the thermal atomic layer deposition of TiSi on itself. The slab was cut from the crystal at rev-vdW-DF2's lattice (a = 6.520, b = 3.632, c = 4.994 Å), and is 8.2 Å thick, with its lowest 56% of atoms held and Si outermost. In rev-vdW-DF2 it had the lowest surface energy of 38 endings of 9 low-index faces that aren't polar, each in its smallest cell, at chemical potentials midway between those of the film's equilibria with its two neighbouring solids. In rev-vdW-DF2's tests of this slab with Cl, CO and an adatom, a finer k-mesh than the energies' moved an energy of adsorption by up to 0.005 eV (0.3%), a wider cell (where the site was the same) by 0.006 eV (0.4%), and more held layers by 0.03 eV (1.6%), where the percentages are of those energies' mean size.", "method": "Plane-wave PAW DFT in our DFT code. rev-vdW-DF2 made the structures and vibrations, from starts that learned potentials proposed, and r²SCAN+rVV10, optB88-vdW and RPBE are single points on those structures. optB88-vdW is close kin to rev-vdW-DF2, so their agreement shows little, and RPBE has no dispersion, so it binds large fragments too weakly. A star marks what is adsorbed. Each fragment is alone in its cell on a clean face, where a film that grows is crowded and rough. Energies are electronic, with no zero-point energy unless they say so. The slab is Ti32Si32, with its lowest 36 atoms held, in a cell of 0.97 nm² by 25 Å, with a dipole correction. Its k-mesh is 2×2 shifted for structures and 3×3 shifted for energies, which are extrapolated from a Gaussian smearing of 0.2 eV. Each energy had a search for lower electronic states. rev-vdW-DF2's also tested for a magnet, and the other methods have spin only where it found one. Wavenumbers are with the slab held still, so by the reduced mass the stretch of a bond to one of its atoms is too low, by up to about half where that atom is much the lighter. Reactants and products are each at their lowest found, and apart, from runs that aren't among those timed here. Atoms count as bonded within 1.22 times the sum of their covalent radii plus 0.1 Å, and hollows of different stacking aren't told apart.", "search": "The learned potential PET-MAD began 18 scans and 40 guesses with the bonds half made, and refined the lowest, which it also tried at 24 other places. Another learned potential climbed from 32 copies of the lowest tops. DFT tried 4 of the lowest paths, and a lower one may exist. Moves between sites and conformers are taken to be faster than the step. One calculator jumped between all these structures, which is the likely cause of any warning on its trajectory's energy.", "known_errors": ["Against 15 barriers of small molecules on Ru, Rh, Ir and NiAl, derived from measurements (three are those of functionals that match molecular beams, one of them RPBE), the mean absolute error was 0.41 eV (46% of the mean size) in rev-vdW-DF2, 0.50 (55%) in r²SCAN+rVV10, 0.35 (39%) in optB88-vdW and 0.16 (18%) in RPBE. On average rev-vdW-DF2 put the 7 from the gas 0.56 eV (77%) too low, the 5 splittings on the surface 0.29 eV (31%) too low and the 3 recombinations 0.28 eV (22%) too high. In rev-vdW-DF2, 29 differences between them of over 0.2 eV (0.87 on average) were 58% off, and 86% had the right sign. So rev-vdW-DF2 missed our pass mark (0.2 eV and 25%, with differences under 50% off and 85% right in sign). RPBE met it. Trends between faces are barely tested. No measured case had a halogen, a precursor or a large ligand, or was on Mo or a silicide.", "A random 162 steps were searched again on PET-MAD alone, about three times as hard and from another seed. In rev-vdW-DF2 its top was over 0.1 eV lower (about 14% of a typical barrier) in 24, and that much higher in 11. Only 10 of the lower ones were converged saddles that lead to the products, and those were at most 0.5 eV lower.", "As a test of the program alone, VASP made r²SCAN+rVV10 single points on the same structures for 1099 steps of smaller fragments without spin. Its barriers differed from our DFT code's by a mean 0.004 eV (0.6% of their mean size), and by at most 0.03."], "outcome": "The top is a saddle that was converged on DFT's forces, with a negative curvature along its mode. DFT relaxations from its two sides gave the structures before and after it. Those could stop at 0.05 eV/Å, so either may be a shelf and no true minimum.", "top_above_the_reactants_eV": {"rev-vdW-DF2": 0.28, "r²SCAN+rVV10": 0.31, "optB88-vdW": 0.27, "RPBE": 0.17, "range": "0.14 eV, 54% of their mean size (0.04 eV without RPBE)"}, "reaction_energy_eV": {"rev-vdW-DF2": 0.19, "r²SCAN+rVV10": 0.21, "optB88-vdW": 0.22, "RPBE": 0.1, "range": "0.12 eV, 67% of their mean size (0.03 eV without RPBE)", "signs": "agree"}, "rates": {"about": "By transition-state theory, at kT/h over the highest in free energy of the top and the two sides, with no tunnelling, diffusion or count of equivalent paths. Where two fragments meet, a constant is per site, and is to be multiplied by both coverages. The adsorbate's atoms vibrate harmonically on a rigid slab, with imaginary modes and those under 50 cm⁻¹ raised to that, which understates the entropy of what is loosely bound.", "°C": [200, 300, 400], "forward": {"rev-vdW-DF2_zero_point_change_to_the_top_eV": -0.02, "rev-vdW-DF2_prefactor_over_the_top_at_300_°C_per_s": "8.0e+12", "log10_rate_constant_per_s": {"rev-vdW-DF2": [10.0, 10.6, 10.9], "r²SCAN+rVV10": [9.7, 10.3, 10.7], "optB88-vdW": [10.2, 10.7, 11.0], "RPBE": [11.2, 11.5, 11.7], "range": [1.5, 1.2, 1.0], "range_without_RPBE": [0.5, 0.4, 0.3]}}, "backward": {"rev-vdW-DF2_zero_point_change_to_the_top_eV": -0.01, "rev-vdW-DF2_prefactor_over_the_top_at_300_°C_per_s": "3.2e+12", "log10_rate_constant_per_s": {"rev-vdW-DF2": [11.6, 11.7, 11.9], "r²SCAN+rVV10": [11.5, 11.7, 11.8], "optB88-vdW": [12.0, 12.1, 12.2], "RPBE": [11.7, 11.9, 12.0], "range": [0.5, 0.4, 0.4], "range_without_RPBE": [0.5, 0.4, 0.4]}}}, "in_rev-vdW-DF2": {"apart": {"cyclo[CH(SiCl)CHCHCHCH]*": "Cl to 1 Ti; Si to 1 Si and 2 Ti", "Cl*": "Cl to 1 Ti", "cyclo[CH(Si)CHCHCHCH]*": "Si to 2 Si and 2 Ti; C to 1 Ti"}, "along_the_path": {"before": {"eV_against_the_top_on_the_structures_mesh": -0.16, "parting_Cl1–Si2_Å": 2.26, "bonded": "Cl to 1 Ti; Si to 1 Si and 2 Ti"}, "top": {"eV_against_the_top_on_the_structures_mesh": 0.0, "parting_Cl1–Si2_Å": 2.96, "bonded": "Cl to 1 Ti; Si to 2 Si and 1 Ti"}, "after": {"eV_against_the_top_on_the_structures_mesh": -0.01, "parting_Cl1–Si2_Å": 3.37, "bonded": "Cl to 1 Ti; Si to 2 Si and 2 Ti"}}, "at_the_top": {"bonds_to_the_slab_Å": {"Cl1–Ti(s)": [2.35], "Si2–Ti(s)": [2.38], "Si2–Si(s)": [2.38, 2.77]}, "own_bonds_Å": {"Si2–C3": 1.95, "C3–C5": 1.48, "C5–C7": 1.37, "C7–C9": 1.45, "C3–C11": 1.48, "C9–C11": 1.39}, "bader_charge_e": -0.72, "bader_charges_e": {"Cl1": -0.64, "Si2": 0.53, "C3": -0.57, "C5": -0.06, "C7": -0.03, "C9": -0.13, "C11": -0.12}, "work_function_eV": {"clean": 4.59, "with_it": 4.28}, "d_band_centre_of_the_bonded_atoms_when_clean_eV": 1.05, "largest_move_of_a_slab_atom_Å": 0.32, "wavenumbers_cm-1": "62i 62 66 75 81 117 132 208 227 233 255 442 562 675 716 745 795 806 846 868 898 942 970 1024 1058 1089 1211 1264 1364 1400 1498 3045 3080 3120 3137 3139", "structure_Å": "Cl1 0.00 0.00 2.23; Si2 1.54 2.35 1.30; C3 2.23 3.02 2.99; H4 2.65 2.20 3.59; C5 1.03 3.76 3.45; H6 0.16 3.28 3.90; C7 1.16 5.08 3.12; H8 0.42 5.85 3.26; C9 2.46 5.28 2.52; H10 2.90 6.26 2.28; C11 3.13 4.07 2.46; H12 4.17 3.91 2.19; Ti(s) 0.09 -0.29 -0.10; Si(s) 3.36 2.75 -0.75; Ti(s) 0.72 2.83 -0.88; Si(s) 2.58 0.61 0.06"}}, "run_times": ["a search for a fragment's poses with the learned potential PET-MAD (76 atoms): 517 s on 16 vCPUs (AMD EPYC).", "a search for a step's saddles with the learned potential PET-MAD (76 atoms): 1,063 s on 16 vCPUs (Intel Xeon).", "rev-vdW-DF2 search for a saddle and its ends in our DFT code, with the learned potential PET-MAD choosing the steps, 2 runs (76 atoms): 239 to 556 s each on 16 vCPUs (Intel Xeon).", "rev-vdW-DF2 relaxation of a slab in our DFT code (64 atoms): 52 s on 16 vCPUs (Intel Xeon).", "rev-vdW-DF2 single point on a slab in our DFT code, with a search for lower electronic states, 3 runs (64 to 76 atoms): 60 to 310 s each on 16 vCPUs (AMD EPYC, Intel Xeon).", "r²SCAN+rVV10 single point on a slab in our DFT code, with a search for lower electronic states, 2 runs (64 to 76 atoms): 160 to 346 s each on 16 vCPUs (Intel Xeon).", "optB88-vdW single point on a slab in our DFT code, with a search for lower electronic states, 2 runs (64 to 76 atoms): 52 to 72 s each on 16 vCPUs (Intel Xeon).", "RPBE single point on a slab in our DFT code, with a search for lower electronic states, 2 runs (64 to 76 atoms): 22 to 32 s each on 16 vCPUs (AMD EPYC, Intel Xeon).", "searches for saddles and their ends with a learned potential, and not DFT (76 atoms): 25 s on one shared H100.", "rev-vdW-DF2 force constants of an adsorbate by finite differences in our DFT code, 2 runs (76 atoms): 408 to 1,098 s each on 16 vCPUs (AMD EPYC, Intel Xeon)."]}